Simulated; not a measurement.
{"formula": "KZn2UCl8", "space_group": "R-3", "property": "magnetic ground state among collinear orders", "method": {"name": "r²SCAN+U (U = 1 eV on uranium)", "program": "dft", "known_error": "On oxides and halides of Ce and uranium we have tested it on only two measured magnets, which are too few to give its error."}, "notes": ["The moments are spins alone, and a site's is that within a sphere whose radius is about 0.4 of its atom's shortest bond.", "The values with spin–orbit coupling rest on a further run, with no atom moved and the spins started along c. All the others leave it out. A small change in an actinide's spin doesn't show that the coupling matters little.", "The moments on uranium are the spins alone, without the orbital moment, which opposes the spin and is usually as large or larger. The real moments on uranium, and their order, may be quite different, or they may vanish.", "In our tests on UO₂, CeO₂ and CeF₃, the gap in r²SCAN+U was about 1 to 3 eV too narrow (against the measured gaps in Chen and Kaltsoyannis, J. Phys. Chem. C 126, 11426, 2022; Lukens et al., Chemical Science, 2023; and Itoh et al., Journal of Luminescence, 2009).", "With spin–orbit coupling a gap in r²SCAN+U is usually too narrow, so it needn't be nearer the real one than the gap without."], "caution": "Some of these results are doubtful; see the notes after them.", "structure": {"cell": {"a": 6.452, "c": 28.041}, "sites": [["K", "3a", 0, 0, 0], ["Zn", "6c", 0, 0, 0.2556], ["U", "3b", 0, 0, 0.5], ["Cl", "6c", 0, 0, 0.3333], ["Cl", "18f", 0.007, 0.3535, 0.5581]], "relaxed_in": "r²SCAN+U (U = 1 eV on uranium)", "starting_structure": "a calculated one from the Alexandria database"}, "values": {"magnetic_order": "ferromagnetic", "kind_of_order_is_decided_in_this_method": false, "net_moment_μB_per_formula_unit": 3.0, "magnetisation_T": 0.1, "site_moments_μB": {"U": 2.73}, "with_spin_orbit": {"sizes_of_spin_moments_μB": {"U": 2.62}, "net_spin_moment_μB_per_formula_unit": 2.9}, "without_it_on_the_same_k_points": {"sizes_of_spin_moments_μB": {"U": 2.73}, "net_spin_moment_μB_per_formula_unit": 3.0}, "list_of_orders": [{"order": "spins opposed in none of the U–U pairs at 6.45 Å and all at 10.06 Å", "energy_meV_per_magnetic_atom": -0.3}, {"order": "spins opposed in 2/3 of the U–U pairs at 6.45 Å and 1/3 at 10.06 Å", "energy_meV_per_magnetic_atom": -0.1}, {"order": "spins opposed in 2/3 of the U–U pairs at 6.45 Å and 2/3 at 10.06 Å", "energy_meV_per_magnetic_atom": 0.0}, {"order": "parallel spins", "energy_meV_per_magnetic_atom": 0}]}, "ground_state": {"method": "r²SCAN+U", "program": "dft", "energy_above_hull_meV_per_atom": 59}, "notes_on_the_results": {"notes": ["By their coarse meshes of k-points, the list's energies can be several meV off.", "The lowest orders that were compared lie within 1 meV per magnetic atom of each other, so in this method the crystal would order only below about 10 K, if at all, unless other pairs of spins couple more strongly.", "The magnetic order is undecided, since the lowest states are too close to rank with confidence. One of them has opposed spins and no net moment, and the values are for another.", "This is the lowest state found from five collinear starts. The list's distances and energies, per U, are from rougher runs with fewer k-points, on the structure relaxed from parallel spins. With the full k-points, and relaxed only where that promised a gain, the best other state lies within 0.1 meV per U of it. In the rougher runs, an opposed order at −0.1 meV per U has a gap in r²SCAN+U that is 0.11 eV wider than parallel spins'. The list leaves out the state without moments, which lies at +2746.", "The electrons with a U may settle in several states, and this is the lowest that a search found in this cell."]}}